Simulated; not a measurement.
{"formula": "YPdPtAu", "space_group": "Pmmm", "property": "Mössbauer parameters", "of": {"nucleus": "197Au"}, "method": {"name": "r²SCAN", "program": "dft", "known_error": "Those of linear gold(I) were 11 to 38% too small, and those of square-planar gold(III) up to 1.9 mm/s off, most of all where the measured one is near zero."}, "notes": ["Spin–orbit coupling is left out, which can move the gradients at and beside Pt and Au. In our tests it moved some heavy elements' by next to nothing, and Bi's in Bi₂Se₃ by over half.", "Where the asymmetry is near 1, the signs and Vzz's axis say little.", "The line was fitted to shifts from −1.47 to +2.45 mm/s, so one outside that range may be further off."], "values": {"sites": {"Au": {"isomer_shift_mm_per_s": null, "quadrupole_splitting_mm_per_s": -1.49, "Vzz_1e21_V_per_m2": -12.3, "asymmetry": 0.96, "Vzz_axis": "along a"}}}, "structure": {"cell": {"a": 4.004, "b": 4.199, "c": 4.234}, "sites": [["Y", "1a", 0, 0, 0], ["Pd", "1f", 0.5, 0.5, 0], ["Pt", "1d", 0.5, 0, 0.5], ["Au", "1g", 0, 0.5, 0.5]], "relaxed_in": "r²SCAN", "starting_structure": "a calculated one from the Alexandria database"}, "ground_state": {"method": "r²SCAN", "program": "dft", "energy_above_hull_meV_per_atom": 0, "magnetic_order": "none"}, "notes_on_the_results": {"notes": ["The parameters are for atoms at rest. Velocities are for the γ ray of 77.3 keV. The splitting has the sign of eQVzz, for the ground level's tabulated quadrupole moment Q of +547 mb (Stone, IAEA, INDC(NDS)-0833, 2021).", "At Au the isomer shift comes out as +2.87 mm/s.", "By Löwdin's projections in the DFT code, Au's d orbitals hold 9.60 electrons, and dxy + dx²−y² − (dxz + dyz)/2 − dz² is −0.02, with z along the axis of Vzz. These counts move charge from anions to cations, so they compare only between sites with like neighbours, and to about 0.03 electron. A positive imbalance makes Vzz more positive, but uneven p orbitals, which aren't counted, often outweigh it.", "The isomer shift is against a source in Pt, from the density at the nucleus by a straight line that is fitted to the measured shifts of 12 sites. It misses those by nearly a fifth of their range, so the shift isn't given as a value."]}, "run_times": {"this_property": ["r²SCAN single point with electric field gradients (4 atoms, 13,680 k-points): 2.3 min on 4 vCPUs (Intel Xeon).", "r²SCAN single point with electric field gradients on a coarser k-mesh as a check (4 atoms, 5,460 k-points): 98 s on 4 vCPUs (Intel Xeon).", "r²SCAN single point (4 atoms, 2,904 k-points): 34 s on 4 vCPUs (AMD EPYC).", "Together these used 18 vCPU-minutes."]}}